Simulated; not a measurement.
{"formula": "Li2W(PO4)2", "space_group": "P2_1/c", "property": "orbital make-up of the electronic states", "method": {"name": "r²SCAN+U (U = 3 eV on W), with Löwdin's projections of the states", "program": "our DFT code", "known_error": "In our tests on eleven compounds of Cr to Ni, VASP's U, which acts on other orbitals than our DFT code's, gave the d states 1 to 9 points more of the valence edge, in one made the lowest empty state another band's, and moved the d states' centre up by up to 0.4 eV and the anion's p down by up to 0.6 in the five where those were compared, while another choice of orbitals often changes a share by 10 to 60% of itself."}, "notes": ["Our DFT code projects the states on free atoms' orbitals, made orthogonal by Löwdin's method, and our own script averages over energy, so counts and shares are approximate.", "A shell's centre is the mean energy of the middle 80% of its filled states, over all its element's atoms, and its marks are the means around their 10% and 90% points. Its count includes its share of the bonds, so a formally empty shell has one too.", "What a shell has below the lowest energy that is counted, as in the 2s bands of N, O and F, is left out, so its count can be short.", "Energies are from the valence-band top, and states are counted down to −12 eV. A shell may have gaps between its marks, so its centre is a mean and needn't be a level. Weight in a distant band can pull a mark far out, and the centre too.", "The U lowers the filled states of the shell that it acts on and raises the empty ones, so these figures depend on its size.", "The shares of the highest filled and the lowest empty state are means over any states that are degenerate with them. Those within 0.3 eV can differ, since a flatter band nearby can outweigh that state.", "The rest of the states lies in shells that aren't named, such as most elements' outer s, or in no orbital, as between the atoms. Most metals' empty p shells aren't projected on, so their neighbours' counts and shares take in part of that weight.", "These states are calculated without spin–orbit coupling, which would split W 5d.", "The remaining notes are on the crystal's structure and ground state.", "The gap in r²SCAN+U may be too narrow, but a U on Mo or W can also open a gap in a crystal that is really a metal.", "The magnetic orders were compared without spin–orbit coupling, which is strong on W, and can change which is lowest.", "r²SCAN+U can choose the wrong magnetic order, or give one to a crystal that really has none."], "caution": "The crystal's structure or ground state is in some doubt; see the notes after the results.", "structure": {"cell": {"a": 5.07, "b": 7.934, "c": 8.959, "beta": 122.21}, "sites": [["Li", "4e", 0.0157, 0.1277, 0.4121], ["W", "2a", 0, 0, 0], ["P", "4e", 0.3363, 0.195, 0.801], ["O", "4e", 0.1926, 0.0721, 0.6529], ["O", "4e", 0.2036, 0.123, 0.2368], ["O", "4e", 0.2714, 0.157, 0.9474], ["O", "4e", 0.3016, 0.6957, 0.6108]], "relaxed_in": "r²SCAN+U (U = 3 eV on W)", "starting_structure": "a calculated one from the Alexandria database"}, "values": {"filled_shells": {"W 5d": {"electrons_per_atom": 3.5, "centre_eV": -3.76, "lower_mark_eV": -8.2, "upper_mark_eV": -0.2}, "P 3p": {"electrons_per_atom": 1.0, "centre_eV": -6.41, "lower_mark_eV": -7.9, "upper_mark_eV": -3.6}, "O 2p": {"electrons_per_atom": 5.1, "centre_eV": -4.2, "lower_mark_eV": -7.7, "upper_mark_eV": -1.9}}, "shares_within_0.3_eV_of_the_valence_band_top_percent": {"W 5d": 54, "O 2p": 41, "P 3p": 1, "the rest": 4}, "shares_within_0.3_eV_of_the_conduction_band_bottom_percent": {"W 5d": 75, "O 2p": 20, "P 3p": 2, "the rest": 3}, "shares_of_the_highest_filled_state_percent": {"W 5d": 51, "O 2p": 44, "the rest": 4}, "shares_of_the_lowest_empty_state_percent": {"W 5d": 75, "O 2p": 17, "P 3p": 3, "the rest": 5}, "other_spins_edge_below_the_valence_band_top_eV": 1.53, "other_spins_edge_above_the_conduction_band_bottom_eV": 0.99, "top_and_bottom_have_opposite_spins": false}, "ground_state": {"method": "r²SCAN+U", "program": "our DFT code", "energy_above_hull_meV_per_atom": 5, "magnetic_order": "ferromagnetic"}, "notes_on_the_results": {"notes": ["The remaining notes are on the crystal's structure and ground state.", "Learned potentials relaxed some other structures of this formula and put them higher, and DFT didn't calculate them, so one may still be lower.", "The electrons with a U may settle in several states, and this is the lowest that a search found in this cell."]}, "run_times": {"this_property": ["Our DFT code, r²SCAN+U single point with density of states (26 atoms, 80 k-points, 616-point k-mesh for the density of states, spin-polarised): 2.4 min on 16 vCPUs (Intel Xeon)."]}}